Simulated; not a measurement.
{"formula": "Pb4Zr3TiO12", "space_group": "Pm", "property": "Seebeck coefficient against doping and temperature", "of": {"carriers": "holes"}, "method": {"name": "Boltzmann equation at a constant relaxation time, on r²SCAN's bands with spin–orbit coupling", "program": "The DFT code and BoltzTraP2 26.3.1", "known_error": "In our only tests with gaps over 1 eV in r²SCAN, on three oxides and TiCoSb, whose gaps reach 2.2 eV, it fell short of all 14 measured coefficients, typically by a third. Our checks add no k-points between the lines that a note describes, so a value can occasionally be off by several times what they show, above all where many bands cross near an edge, as in a supercell."}, "notes": ["Each mass is that of one parabolic band with as many holes and the same conductivity or Seebeck coefficient.", "The values without an axis are for grains of all orientations side by side. In so low a symmetry the axes are the conductivity's principal ones, which are found anew at each doping and temperature.", "While one sign of carrier conducts, the coefficient depends on how the relaxation time changes with energy, and not on its length. The second set of values has scattering in proportion to the density of states, which in doped crystals missed measurements by more, nearly always falling short, and sometimes had the wrong sign.", "Doping only moves the Fermi level in the static crystal's bands, which is crude at 10²¹ per cm³. Phonon drag and polarons are left out, and whether the crystal can be so doped or so heated isn't calculated.", "The remaining notes are on the crystal's structure and ground state.", "In a wide-gap oxide of Ti, V, Nb, Ta, Mo or W, the gap in r²SCAN is typically 0 to 15% below the measured edge of absorption, by our tests.", "With spin–orbit coupling a gap in r²SCAN is usually too narrow, so it needn't be nearer the real one than the gap without."], "values": {"net_doping_per_cm3": [1e+18, 1e+19, 1e+20, 1e+21], "seebeck_coefficient_microvolt_per_K": {"300 K": [544, 346, 161, 56], "600 K": [640, 442, 251, 101], "900 K": [705, 507, 312, 143]}, "seebeck_coefficient_with_scattering_by_density_of_states_microvolt_per_K": {"300 K": [495, 299, 118, 11], "600 K": [575, 377, 184, 30], "900 K": [627, 429, 234, 60]}, "seebeck_coefficient_by_axis_microvolt_per_K": {"best conducting": {"300 K": [543, 346, 158, 44], "600 K": [631, 433, 240, 84], "900 K": [690, 492, 297, 152]}, "second": {"300 K": [542, 345, 159, 57], "600 K": [637, 439, 248, 108], "900 K": [705, 507, 313, 128]}, "third": {"300 K": [547, 350, 169, 71], "600 K": [666, 468, 278, 117], "900 K": [731, 532, 337, 152]}}, "conductivity_over_relaxation_time_1e18_per_ohm_m_s": {"300 K": [0.033, 0.33, 3.3, 28], "600 K": [0.031, 0.31, 3.0, 25], "900 K": [0.026, 0.26, 2.6, 21]}, "conductivity_over_relaxation_time_by_axis_1e18_per_ohm_m_s": {"best conducting": {"300 K": [0.044, 0.44, 4.4, 32], "600 K": [0.04, 0.39, 3.8, 28], "900 K": [0.032, 0.32, 3.1, 24]}, "second": {"300 K": [0.037, 0.37, 3.7, 30], "600 K": [0.034, 0.34, 3.4, 27], "900 K": [0.029, 0.29, 2.8, 23]}, "third": {"300 K": [0.018, 0.18, 1.9, 21], "600 K": [0.019, 0.19, 1.9, 20], "900 K": [0.019, 0.19, 1.9, 17]}}, "fermi_level_below_the_valence_band_top_eV": {"300 K": [-0.1, -0.03, 0.04, 0.21], "600 K": [-0.25, -0.13, 0.0, 0.19], "900 K": [-0.44, -0.26, -0.07, 0.15]}, "conductivity_mass_in_electron_masses": {"300 K": [0.85, 0.85, 0.84, 1.0], "600 K": [0.91, 0.91, 0.92, 1.1], "900 K": [1.1, 1.1, 1.1, 1.3]}, "seebeck_mass_in_electron_masses": {"300 K": [1.5, 1.5, 1.5, 1.9], "600 K": [1.6, 1.6, 1.6, 1.8], "900 K": [1.7, 1.7, 1.7, 1.9]}, "highest_power_factor_over_relaxation_time_1e10_W_per_m_K2_s": {"300 K": 8.9, "600 K": 27, "900 K": 44}, "doping_at_that_power_factor_per_cm3": {"300 K": 8e+20, "600 K": 6e+20, "900 K": 9e+20}, "seebeck_coefficient_at_that_power_factor_microvolt_per_K": {"300 K": 62, "600 K": 127, "900 K": 150}, "with_a_coefficient_of_at_least_100_microvolt_per_K": {"highest_power_factor_over_relaxation_time_1e10_W_per_m_K2_s": {"300 K": 8.8}, "doping_at_that_power_factor_per_cm3": {"300 K": 2e+20}, "seebeck_coefficient_at_that_power_factor_microvolt_per_K": {"300 K": 132}}, "gap_of_these_bands_eV": 3.06}, "structure": {"cell": {"a": 4.212, "b": 11.591, "c": 5.823, "beta": 91.01}, "sites": [["Pb", "1a", 0, 0, 0], ["Pb", "1b", -0.0028, 0.5, -0.0048], ["Pb", "2c", 0.9923, 0.2619, 0.4875], ["Zr", "1a", 0.5539, 0, 0.4537], ["Zr", "2c", 0.552, 0.2543, 0.9497], ["Ti", "1b", 0.532, 0.5, 0.451], ["O", "1a", 0.0767, 0, 0.4091], ["O", "1b", 0.1089, 0.5, 0.4264], ["O", "2c", 0.0753, 0.2604, 0.916], ["O", "2c", 0.6038, 0.1205, 0.1707], ["O", "2c", 0.6057, 0.3793, 0.6688], ["O", "2c", 0.6053, 0.1352, 0.6739], ["O", "2c", 0.6121, 0.3836, 0.1927]], "relaxed_in": "r²SCAN", "starting_structure": "a calculated one from the Materials Project"}, "ground_state": {"method": "r²SCAN", "program": "dft", "energy_above_hull_meV_per_atom": 31, "magnetic_order": "none"}, "notes_on_the_results": {"notes": ["The bands have a gap of 3.06 eV, against a gap of 3.27 eV without spin–orbit coupling.", "Within 0.3 eV of their top, the valence bands have maxima at the zone-boundary point k = (0, 0, 0.5) (one valley, shared by 2 bands), at the zone-boundary point k = (0.5, 0, 0) (one valley, 0.17 eV lower) and at the zone-boundary point k = (0.5, 0.5, 0) (one valley, 0.29 eV lower). Here k is in the reciprocal axes of the conventional cell. Valleys with a barrier of under 15 meV between them count as one. Where two bands cross, the interpolation can make the crossing look like a valley.", "The sums count the calculated bands' states within 1.2 eV of the band edges, with BoltzTraP2's limit on the Fermi function's argument (fd._FD_XMAX) set to 60. For the second set, our script finds the mean squared velocity at each energy in bins of 0.005 meV, on up to eight randomly shifted k-meshes.", "BoltzTraP2 interpolated the bands from 1,683 k-points that symmetry leaves distinct, and misses further points near the edges by about 2 meV. The crystal's lattice planes lie up to 11.6 Å apart, so each k-point near a band edge was put on a line of 16 across the zone, at right angles to those planes. As a check, the sums were repeated with lines of half as many, and with a Fourier series that is smoother from one line to the next, each time with other random shifts. That changes the given tables of Seebeck coefficients and conductivities by 3% or less, with a coefficient's size taken as at least 86 μV/K and at most 500.", "The highest power factor is sought among the dopings of 10¹⁷ to 10²¹ per cm³ that give the coefficient the carriers' own sign, and leave the Fermi level within 0.5 eV of the gap. At 300 K its coefficient is under 100 μV/K in size, so the carriers' own conduction of heat would leave a poor thermoelectric."]}, "run_times": {"this_property": ["r²SCAN+SOC single point with band energies, 10 runs (20 atoms, 40 k-points): from 69 s (bands at 54 k-points) to 6.0 min (bands at 214 k-points) on 16 vCPUs, summing to 38 min.", "BoltzTraP2, band interpolation and Boltzmann transport, 3 runs (20 atoms, 36 bands): from 50 s (891 irreducible k-points) to 83 s (1,683 irreducible k-points) on 4 vCPUs (AMD EPYC), summing to 3.4 min.", "BoltzTraP2, band interpolation and search for valleys (20 atoms, 36 bands, 403 irreducible k-points): 4 s on 4 vCPUs (AMD EPYC).", "Together these used 10 vCPU-hours."]}}